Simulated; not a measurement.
{"formula": "BaRu4Sb12", "space_group": "Im-3", "property": "shifts of the vibrations at Γ with pressure", "method": {"name": "harmonic modes at Γ, from force constants by perturbation theory in r²SCAN, in cells with 2% less and more volume, with the shape and atoms relaxed", "program": "The DFT code, with our own scripts for the modes and their slopes", "known_error": "In our only test on a metal, Sb, the slope was nearly twice the measured one, while in 14 insulators without moments, half of 62 measured slopes, all under 10 cm⁻¹ per GPa, were met within 0.4."}, "notes": ["A Grüneisen parameter is −d ln ν/d ln V, and a slope is that times the frequency over the bulk modulus, both at zero pressure and 0 K.", "In our tests, two codes' Grüneisen parameters differed by up to 0.15 for lines above 170 cm⁻¹, and mostly by up to 0.4 for those from 90 to 150, and none under 90 was compared. For a line near 90 cm⁻¹ that pressure softens fast, they were −5.9 and −4.4.", "In our tests on 20 non-magnetic metals in r²SCAN, 1.5 times the k-points along each axis changed the highest line's Grüneisen parameter by 3% or less in 18, and by 10 and 14% in the other two.", "The k-points can move a metal's low modes far: in our tests a denser mesh raised one by half in one metal, and made a large imaginary one real in another.", "The values leave out spin–orbit coupling."], "caution": "Some of these results are doubtful; see the notes after them.", "values": {"highest_mode_slope_cm-1_per_GPa": 5.1, "highest_mode_gruneisen_parameter": 2.31, "least_gruneisen_parameter_of_modes_from_50_cm-1": 0.0, "modes": [{"frequency_cm-1": 68, "symmetry": "Tu", "allowed_in": "infrared", "gruneisen_parameter": 1.1, "slope_cm-1_per_GPa": 0.8, "kinetic_energy_and_motion": "Sb 56%, Ba 39%"}, {"frequency_cm-1": 79, "symmetry": "Au", "allowed_in": "neither Raman nor infrared", "gruneisen_parameter": 0.0, "slope_cm-1_per_GPa": 0.0, "kinetic_energy_and_motion": "Sb 51%, Ru 49%"}, {"frequency_cm-1": 93, "symmetry": "Tu", "allowed_in": "infrared", "gruneisen_parameter": 1.6, "slope_cm-1_per_GPa": 1.5, "kinetic_energy_and_motion": "Sb 55%, Ba 41%"}, {"frequency_cm-1": 93, "symmetry": "Tg", "allowed_in": "Raman", "gruneisen_parameter": 0.4, "slope_cm-1_per_GPa": 0.4, "kinetic_energy_and_motion": "Sb 100%"}, {"frequency_cm-1": 104, "symmetry": "Tg", "allowed_in": "Raman", "gruneisen_parameter": 1.3, "slope_cm-1_per_GPa": 1.4, "kinetic_energy_and_motion": "Sb 100%"}, {"frequency_cm-1": 113, "symmetry": "Tu", "allowed_in": "infrared", "gruneisen_parameter": 0.9, "slope_cm-1_per_GPa": 1.0, "kinetic_energy_and_motion": "Sb 81%, Ru 16%"}, {"frequency_cm-1": 120, "symmetry": "Eu", "allowed_in": "neither Raman nor infrared", "gruneisen_parameter": 0.5, "slope_cm-1_per_GPa": 0.6, "kinetic_energy_and_motion": "Sb 65%, Ru 35%"}, {"frequency_cm-1": 127, "symmetry": "Eg", "allowed_in": "Raman", "gruneisen_parameter": 2.6, "slope_cm-1_per_GPa": 3.3, "kinetic_energy_and_motion": "Sb 100%"}, {"frequency_cm-1": 139, "symmetry": "Tu", "allowed_in": "infrared", "gruneisen_parameter": 2.1, "slope_cm-1_per_GPa": 2.9, "kinetic_energy_and_motion": "Sb 86%"}, {"frequency_cm-1": 145, "symmetry": "Ag", "allowed_in": "Raman", "gruneisen_parameter": 2.1, "slope_cm-1_per_GPa": 3.0, "kinetic_energy_and_motion": "Sb 100%"}, {"frequency_cm-1": 151, "symmetry": "Tg", "allowed_in": "Raman", "gruneisen_parameter": 1.9, "slope_cm-1_per_GPa": 2.9, "kinetic_energy_and_motion": "Sb 100%; stretches Ru–Sb"}, {"frequency_cm-1": 157, "symmetry": "Tu", "allowed_in": "infrared", "gruneisen_parameter": 1.7, "slope_cm-1_per_GPa": 2.7, "kinetic_energy_and_motion": "Sb 84%"}, {"frequency_cm-1": 163, "symmetry": "Eg", "allowed_in": "Raman", "gruneisen_parameter": 2.2, "slope_cm-1_per_GPa": 3.6, "kinetic_energy_and_motion": "Sb 100%"}, {"frequency_cm-1": 165, "symmetry": "Ag", "allowed_in": "Raman", "gruneisen_parameter": 2.1, "slope_cm-1_per_GPa": 3.5, "kinetic_energy_and_motion": "Sb 100%"}, {"frequency_cm-1": 178, "symmetry": "Tg", "allowed_in": "Raman", "gruneisen_parameter": 1.67, "slope_cm-1_per_GPa": 3.0, "kinetic_energy_and_motion": "Sb 100%; stretches Ru–Sb"}, {"frequency_cm-1": 182, "symmetry": "Tu", "allowed_in": "infrared", "gruneisen_parameter": 2.15, "slope_cm-1_per_GPa": 3.9, "kinetic_energy_and_motion": "Ru 77%, Sb 23%; stretches Ru–Sb"}, {"frequency_cm-1": 186, "symmetry": "Au", "allowed_in": "neither Raman nor infrared", "gruneisen_parameter": 2.43, "slope_cm-1_per_GPa": 4.5, "kinetic_energy_and_motion": "Ru 51%, Sb 49%; stretches Ru–Sb"}, {"frequency_cm-1": 197, "symmetry": "Tu", "allowed_in": "infrared", "gruneisen_parameter": 2.1, "slope_cm-1_per_GPa": 4.2, "kinetic_energy_and_motion": "Ru 83%, Sb 17%; stretches Ru–Sb"}, {"frequency_cm-1": 209, "symmetry": "Eu", "allowed_in": "neither Raman nor infrared", "gruneisen_parameter": 2.54, "slope_cm-1_per_GPa": 5.3, "kinetic_energy_and_motion": "Ru 65%, Sb 35%; stretches Ru–Sb"}, {"frequency_cm-1": 219, "symmetry": "Tu", "allowed_in": "infrared", "gruneisen_parameter": 2.31, "slope_cm-1_per_GPa": 5.1, "kinetic_energy_and_motion": "Ru 76%, Sb 24%; stretches Ru–Sb"}], "bulk_modulus_GPa": 100}, "structure": {"cell": {"a": 9.378}, "sites": [["Ba", "2a", 0, 0, 0], ["Ru", "8c", 0.25, 0.25, 0.25], ["Sb", "24g", 0, 0.1596, 0.3444]], "relaxed_in": "r²SCAN", "starting_structure": "a calculated one from the Materials Project"}, "ground_state": {"method": "r²SCAN", "program": "dft", "energy_above_hull_meV_per_atom": 0, "magnetic_order": "none"}, "notes_on_the_results": {"notes": ["If it's really a metal, free electrons largely hide the infrared lines.", "A separate calculation of its harmonic spectrum, by frozen waves, found no imaginary mode at its own wavevectors.", "The remaining notes are on the crystal's structure and ground state.", "The ground state's Fermi level lies about 1.1 eV below a gap of about 0.5 eV, with 2 holes between them for every 17 atoms."]}, "run_times": {"this_property": ["r²SCAN relaxation in a fixed cell, 3 runs (17 atoms, 6×6×6 k-mesh, 3 steps): 12 to 34 s each on 16 vCPUs, summing to 60 s.", "r²SCAN DFPT Γ-point phonons with their ground state, 3 runs (17 atoms, 6×6×6 k-mesh): 40 to 53 min each on 16 vCPUs (Intel Xeon), summing to 2.4 h.", "Together these used 39 vCPU-hours."]}}